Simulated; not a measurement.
{"material": "amorphous SiO₂/largely crystalline HfO₂ with an oxide layer of 75% Na and 25% In", "family": "dipole layers between amorphous silica and largely crystalline hafnia", "design": {"dopant": "In", "codopant": "Na", "share": 75}, "added_cations_1e14_per_cm2": {"In": 1.81, "Na": 5.44}, "method": "Learned potentials made this structure. NEP89 quenched the two films, and PET-MAD relaxed them, and then, with every mass set to 25 u, melted the middle of the stack at 5000 K, held it at 3200 K for 4.5 ps, cooled it to 1400 K in 9 ps and then to 100 K, and relaxed it. r²SCAN at 500 eV (PAW, Γ point, dipole correction) then relaxed it for up to 12 steps, towards 0.12 eV/Å. Atoms tagged 0 stayed where the potentials put them, and those tagged 2 moved as one body. The undoped stacks' and crystalline oxides' values were calculated beforehand in the DFT code, with the same PAW files. A threshold shift is the vacuum step of a blank, which is the same stack with a layer of HfO₂, less this stack's.", "check_against_measurements": "This method missed its check: for six elements, differences between mean shifts were 0.32 V off, where 0.25 was allowed and predicting no change gives 0.44. That supports a large change's direction, and not its size. The other quantities are unchecked. No measured shift was compared for In. No measured shift was compared for Na.", "limits": "There is no silicon channel, gate metal or fixed charge, and the layer was put at the interface by hand. The potentials have no explicit long-range electrostatics. PET-MAD's energies favour large dipoles more than r²SCAN's do, so it probably exaggerates differences between layers. The slab's free faces can set its gap. The melt's height is fixed by an assumed volume for each oxide, which the added thickness mostly repeats.", "note": "This is one small glass. Its step scatters from glass to glass by 0.6 to 1.2 V, depending on the layer, so only the mean of many is a prediction. A state's shares are as the DFT code divides it among the atoms, and another division would give other shares.", "zero_of_the_shifts": "The blank only adds HfO₂ to HfO₂, which should shift nothing, yet its vacuum step lies 0.26 ± 0.05 V from that of the stack with no layer, for an unknown cause. So the zero of these shifts is unsure by about that much, and those from the blank were mostly more negative than the measured ones.", "threshold_shift_of_all_cells_V": {"mean": -1.382, "standard_error": 0.087, "cells": 126, "mean_from_the_stack_with_no_layer": -1.115}, "r2SCAN": {"vacuum_step_hafnia_less_silica_eV": -1.181, "slab_gap_eV": 3.978, "highest_filled_state_shares": {"O": 0.94, "Si": 0.0, "Hf": 0.04, "Na": 0.01, "In": 0.01}, "lowest_empty_state_shares": {"O": 0.55, "Si": 0.07, "Hf": 0.11, "Na": 0.12, "In": 0.14}, "threshold_shift_V": -0.441, "largest_force_left_eV_per_angstrom": 0.072, "dopants": {"In": {"effective_coordination_number": 4.29, "oxygen_bond_angstrom": 2.09, "share_of_its_oxygens_on_Si": 0.62, "share_of_its_oxygens_on_Hf": 0.38}, "Na": {"effective_coordination_number": 3.86, "oxygen_bond_angstrom": 2.379, "share_of_its_oxygens_on_Si": 0.45, "share_of_its_oxygens_on_Hf": 0.59}}, "Si_O_Si_bridges": 46, "oxygens_on_one_Si": 6, "O_O_bonds": 0}, "structure_from_the_learned_potentials": {"cell_angstrom": [10.5, 10.5, 28.0], "elements": "O Si O Si O O O Si Si Si Si O O O O O O O Si O O O O O O O O Si Si O O O Si Si Si Si O O O O O Si O Si Si O O Si O O O Si Si Si O O Si O O O O O O O O O O Si Si O O Si O O O O Hf O Hf O Hf O O O O O O O Hf O O O O Hf O Hf Hf Hf Hf Hf O O O O O O O O Hf Hf O O O O O O O O Hf Hf O O Hf O Hf O O Hf O Hf O Hf O O Hf O Hf O Hf Hf O Hf O O O O Na O Na Na In Na Na O Na O In O", "tags": "11100011011101111000110011011101001011001111000111100000000100000100000112211211111112122112122122112222121111211122211212222222211211212212112211111111111111", "positions_angstrom": [[8.305, 6.356, 11.776], [1.666, 1.03, 11.957], [6.695, 2.515, 9.843], [8.991, 2.382, 6.206], [5.299, 9.043, 7.105], [9.316, 6.219, 5.12], [4.747, 9.913, 14.784], [9.352, 1.716, 11.034], [4.609, 7.704, 7.688], [0.968, 3.698, 10.864], [6.625, 2.718, 11.473], [1.937, 9.422, 9.394], [9.418, 9.768, 7.468], [10.147, 2.93, 10.32], [7.07, 5.468, 9.617], [2.724, 7.344, 10.847], [4.07, 5.388, 9.524], [3.86, 3.095, 7.994], [1.38, 1.75, 6.565], [6.755, 5.609, 5.113], [1.671, 2.824, 12.046], [4.734, 7.877, 9.271], [10.026, 8.776, 5.119], [5.055, 3.831, 5.854], [6.638, 4.304, 11.912], [8.716, 0.88, 9.79], [8.08, 2.36, 7.56], [4.185, 6.808, 10.328], [9.885, 6.194, 11.205], [0.337, 7.423, 11.712], [10.437, 7.407, 7.318], [8.099, 2.143, 11.991], [5.292, 5.45, 5.786], [2.692, 6.386, 6.137], [2.437, 0.428, 9.111], [8.342, 5.941, 8.746], [5.459, 6.608, 11.413], [9.693, 5.754, 9.641], [0.071, 2.704, 6.479], [8.96, 0.892, 5.502], [1.928, 4.108, 9.623], [5.226, 0.604, 15.737], [0.333, 4.957, 11.738], [1.331, 8.516, 10.666], [9.948, 10.167, 5.97], [8.339, 5.241, 7.305], [8.464, 3.611, 5.287], [7.535, 1.522, 8.847], [10.463, 0.908, 11.918], [6.777, 0.335, 16.369], [5.326, 2.087, 12.13], [4.161, 2.634, 6.472], [5.199, 0.071, 7.62], [8.218, 5.172, 5.686], [0.951, 0.298, 5.967], [2.693, 2.35, 5.8], [10.4, 7.28, 5.687], [2.547, 5.174, 7.23], [3.906, 0.121, 8.599], [10.309, 8.554, 9.764], [8.208, 7.57, 8.587], [5.4, 6.366, 7.153], [3.919, 6.022, 5.103], [6.625, 0.3, 8.328], [1.715, 1.569, 8.129], [2.455, 1.139, 10.545], [4.995, 1.237, 6.494], [9.597, 8.398, 8.318], [3.162, 4.442, 8.558], [3.12, 7.67, 7.031], [1.366, 6.71, 5.286], [6.858, 5.723, 11.196], [2.567, 0.992, 13.358], [1.75, 9.669, 22.893], [1.752, 6.171, 22.897], [5.32, 2.408, 19.218], [4.524, 4.335, 18.65], [1.749, 2.669, 22.893], [8.467, 9.444, 16.141], [0.2, 6.245, 19.226], [9.949, 0.989, 18.62], [2.905, 5.712, 18.802], [9.696, 0.512, 16.712], [5.349, 6.178, 19.288], [7.655, 7.476, 16.225], [4.156, 4.421, 20.884], [8.088, 9.673, 18.48], [9.405, 4.427, 20.882], [2.901, 7.92, 22.469], [4.715, 5.339, 16.743], [5.416, 9.878, 19.355], [9.409, 7.919, 20.884], [3.067, 7.347, 14.228], [2.898, 0.92, 22.466], [6.676, 0.922, 21.08], [1.219, 4.6, 18.337], [0.315, 9.669, 21.364], [5.566, 6.171, 21.368], [3.771, 7.679, 18.698], [9.286, 7.886, 18.837], [9.402, 0.926, 20.881], [1.43, 4.421, 21.079], [9.442, 9.673, 22.832], [9.44, 2.674, 22.833], [8.022, 6.338, 18.81], [9.443, 6.171, 22.839], [9.689, 4.409, 17.413], [1.554, 9.904, 15.475], [1.378, 9.317, 17.306], [8.48, 4.164, 18.848], [6.68, 4.422, 21.078], [3.326, 4.539, 14.175], [4.557, 0.78, 17.249], [8.392, 9.417, 14.279], [4.152, 0.921, 20.883], [7.003, 6.171, 22.896], [4.193, 9.672, 22.841], [1.652, 9.595, 11.979], [3.123, 5.927, 15.641], [8.147, 0.922, 22.465], [2.859, 9.518, 18.822], [4.193, 6.168, 22.837], [8.152, 7.92, 22.467], [1.435, 7.92, 21.077], [2.898, 4.419, 22.467], [6.999, 2.673, 22.894], [6.683, 7.92, 21.079], [5.562, 2.672, 21.367], [7.001, 9.67, 22.894], [3.353, 1.043, 18.826], [5.2, 7.97, 17.416], [5.563, 9.67, 21.368], [5.173, 2.072, 15.078], [6.709, 4.341, 17.846], [0.313, 2.671, 21.364], [2.499, 7.643, 17.05], [8.15, 4.422, 22.467], [1.427, 0.92, 21.077], [6.572, 0.632, 18.465], [0.315, 6.172, 21.368], [8.113, 2.075, 18.64], [6.454, 6.465, 17.449], [4.158, 7.926, 20.886], [4.189, 2.67, 22.836], [10.096, 8.244, 17.006], [0.137, 2.864, 19.256], [6.348, 8.438, 14.062], [2.86, 3.129, 18.49], [7.036, 3.006, 15.979], [0.928, 1.526, 15.51], [3.926, 2.709, 13.496], [9.763, 9.308, 12.638], [9.933, 6.171, 16.011], [0.12, 9.588, 19.232], [2.188, 5.998, 12.662], [1.5, 0.915, 17.921], [2.836, 9.379, 14.005], [1.524, 5.048, 16.42]]}, "structure_after_r2SCAN": {"cell_angstrom": [10.5, 10.5, 28.0], "elements": "O Si O Si O O O Si Si Si Si O O O O O O O Si O O O O O O O O Si Si O O O Si Si Si Si O O O O O Si O Si Si O O Si O O O Si Si Si O O Si O O O O O O O O O O Si Si O O Si O O O O Hf O Hf O Hf O O O O O O O Hf O O O O Hf O Hf Hf Hf Hf Hf O O O O O O O O Hf Hf O O O O O O O O Hf Hf O O Hf O Hf O O Hf O Hf O Hf O O Hf O Hf O Hf Hf O Hf O O O O Na O Na Na In Na Na O Na O In O", "tags": "11100011011101111000110011011101001011001111000111100000000100000100000112211211111112122112122122112222121111211122211212222222211211212212112211111111111111", "positions_angstrom": [[8.313, 6.252, 11.751], [1.536, 0.894, 11.921], [6.689, 2.545, 9.794], [8.991, 2.382, 6.206], [5.299, 9.043, 7.105], [9.316, 6.219, 5.12], [4.447, 9.567, 14.364], [9.277, 1.658, 11.014], [4.609, 7.704, 7.688], [0.919, 3.584, 10.806], [6.556, 2.693, 11.424], [1.916, 9.333, 9.274], [9.418, 9.768, 7.468], [10.105, 2.823, 10.24], [7.055, 5.47, 9.596], [2.732, 7.337, 10.781], [4.077, 5.377, 9.522], [3.86, 3.095, 7.994], [1.38, 1.75, 6.565], [6.755, 5.609, 5.113], [1.581, 2.676, 11.97], [4.772, 7.865, 9.267], [10.026, 8.776, 5.119], [5.055, 3.831, 5.854], [6.563, 4.274, 11.882], [8.645, 0.816, 9.785], [8.08, 2.36, 7.56], [4.2, 6.803, 10.311], [9.876, 6.077, 11.172], [0.364, 7.285, 11.604], [10.437, 7.407, 7.318], [8.035, 2.137, 11.962], [5.292, 5.45, 5.786], [2.692, 6.386, 6.137], [2.41, 0.364, 9.074], [8.342, 5.941, 8.746], [5.46, 6.601, 11.418], [9.699, 5.7, 9.596], [0.071, 2.704, 6.479], [8.96, 0.892, 5.502], [1.925, 4.087, 9.628], [4.86, 0.197, 15.411], [0.258, 4.81, 11.707], [1.298, 8.444, 10.576], [9.948, 10.167, 5.97], [8.339, 5.241, 7.305], [8.464, 3.611, 5.287], [7.52, 1.524, 8.833], [10.338, 0.808, 11.906], [6.349, -0.179, 16.081], [5.241, 2.04, 12.002], [4.161, 2.634, 6.472], [5.199, 0.071, 7.62], [8.218, 5.172, 5.686], [0.951, 0.298, 5.967], [2.693, 2.35, 5.8], [10.4, 7.28, 5.687], [2.547, 5.174, 7.23], [3.906, 0.121, 8.599], [10.267, 8.575, 9.769], [8.208, 7.57, 8.587], [5.4, 6.366, 7.153], [3.919, 6.022, 5.103], [6.625, 0.3, 8.328], [1.715, 1.569, 8.129], [2.382, 0.998, 10.536], [4.995, 1.237, 6.494], [9.597, 8.398, 8.318], [3.162, 4.442, 8.558], [3.12, 7.67, 7.031], [1.366, 6.71, 5.286], [6.845, 5.681, 11.178], [2.341, 0.82, 13.354], [1.183, 9.088, 22.504], [1.184, 5.59, 22.509], [4.775, 1.822, 18.847], [4.021, 3.756, 18.257], [1.181, 2.087, 22.505], [7.949, 8.893, 15.756], [-0.373, 5.625, 18.828], [9.411, 0.433, 18.248], [2.384, 5.166, 18.393], [9.202, -0.045, 16.345], [4.814, 5.63, 18.901], [7.105, 6.963, 15.896], [3.588, 3.84, 20.495], [7.589, 9.139, 18.16], [8.837, 3.845, 20.494], [2.333, 7.338, 22.08], [4.227, 4.712, 16.406], [4.877, 9.263, 18.952], [8.841, 7.337, 20.496], [2.835, 7.03, 14.048], [2.33, 0.338, 22.077], [6.108, 0.34, 20.692], [0.726, 4.044, 17.902], [-0.253, 9.088, 20.975], [4.998, 5.589, 20.979], [3.229, 7.151, 18.336], [8.747, 7.321, 18.438], [8.834, 0.344, 20.492], [0.863, 3.84, 20.69], [8.874, 9.092, 22.443], [8.872, 2.092, 22.445], [7.489, 5.783, 18.432], [8.876, 5.589, 22.451], [9.15, 3.808, 16.94], [1.027, 9.409, 15.096], [0.816, 8.808, 16.929], [8.013, 3.643, 18.457], [6.112, 3.841, 20.689], [3.086, 4.308, 13.872], [4.041, 0.233, 16.846], [7.915, 8.889, 13.904], [3.584, 0.339, 20.495], [6.435, 5.589, 22.508], [3.625, 9.09, 22.453], [1.521, 9.503, 11.867], [2.694, 5.552, 15.398], [7.579, 0.34, 22.077], [2.329, 8.995, 18.43], [3.625, 5.587, 22.448], [7.584, 7.339, 22.079], [0.868, 7.339, 20.689], [2.33, 3.837, 22.079], [6.431, 2.091, 22.506], [6.115, 7.338, 20.691], [4.994, 2.091, 20.979], [6.434, 9.088, 22.506], [2.834, 0.492, 18.426], [4.564, 7.316, 16.934], [4.996, 9.088, 20.98], [4.955, 1.709, 14.885], [6.215, 3.77, 17.513], [-0.255, 2.09, 20.976], [1.888, 7.119, 16.738], [7.582, 3.84, 22.078], [0.859, 0.339, 20.688], [6.068, 0.071, 18.159], [-0.253, 5.59, 20.979], [7.595, 1.534, 18.241], [5.915, 5.868, 17.072], [3.59, 7.345, 20.498], [3.621, 2.089, 22.447], [9.562, 7.69, 16.611], [-0.419, 2.324, 18.864], [5.813, 7.854, 13.695], [2.337, 2.583, 18.065], [7.027, 2.29, 15.791], [0.592, 1.1, 15.281], [3.752, 2.48, 13.359], [9.525, 9.121, 12.462], [9.45, 5.61, 15.577], [-0.402, 9.012, 18.846], [2.216, 5.764, 12.381], [0.969, 0.389, 17.556], [2.523, 9.041, 13.8], [1.058, 4.532, 16.01]]}, "run_times": ["melt and quench of 2 cells with the learned potential PET-MAD, 64 runs (158 atoms): 2,750 to 7,012 s each on 4 vCPUs (AMD EPYC, Intel Xeon).", "r²SCAN relaxation, 126 runs (158 atoms): 117 to 786 s each on 16 vCPUs (AMD EPYC, Intel Xeon).", "HSE06 single point, 4 runs (158 atoms): 365 to 646 s each on 16 vCPUs (AMD EPYC)."]}